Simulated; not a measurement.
{"formula": "Eu3Mg5Si5", "space_group": "Pnma", "property": "relaxed structure and formation energy", "method": {"name": "r²SCAN", "program": "dft", "known_error": "On alloys and other crystals with few anions or none in our tests, it missed measured formation enthalpies by 0.05 eV per atom and volumes by 1.5% on average. Its competing phases and elements may have used any of our builds. Put on one zero, their energies agreed within 0.13 meV per atom in nine of ten, but about one magnetic run in fifty ended in another state."}, "notes": ["A learned potential took the relaxation's first steps, and DFT finished it. No distortion of lower symmetry was looked for, except any that an order of spins or orbitals brings, so the crystal may be unstable against one.", "The hull is built from a list of measured and predicted phases of these elements, in the same method. Most of those were relaxed by a learned potential and then loosely by DFT, which in a few left the potential's cell as it was.", "The states at the Fermi level are averaged over about 0.1 eV.", "A label such as Eu1 counts that element's sites, in the structure's order.", "Our list of phases has no other structure of this formula, so none was compared.", "r²SCAN puts Eu's filled 4f levels too high, which narrows the gap of a compound of divalent Eu or closes it, and its volume can be 5% too small.", "r²SCAN can choose the wrong magnetic order in a metal."], "values": {"formation_energy_eV_per_atom": -0.456, "energy_above_hull_meV_per_atom": 0, "cohesive_energy_eV_per_atom": 3.41, "band_gap_eV": 0.0, "states_at_fermi_level_per_eV_per_atom": 0.14, "unenhanced_sommerfeld_coefficient_mJ_per_K2_per_mol_of_atoms": 0.33, "density_g_per_cm3": 4.16, "volume_Å3_per_atom": 22.05, "magnetic_order": "ferromagnetic", "kind_of_order_is_decided_in_this_method": true, "net_moment_μB_per_formula_unit": 21.11, "dimensions_of_bonding": 3, "is_polar": false, "nearest_neighbours_Å": {"Si–Si": 2.38, "Mg–Si": 2.66, "Eu–Si": 3.1}, "neighbours": {"Eu1": "7 Si at 3.23 to 3.36 Å and 8 Mg at 3.60 to 3.72 Å", "Eu2": "8 Si (4 at 3.21, 2 at 3.30 and 2 at 3.74 Å), 8 Mg at 3.43 to 4.01 Å and 1 Eu at 3.86 Å [2 more Si at 4.40 to 4.43 Å]", "Eu3": "6 Si (2 at 3.10, 2 at 3.13 and 2 at 3.18 Å), 6 Mg (2 at 3.23, 2 at 3.28 and 2 at 3.32 Å) and 1 Eu at 3.86 Å", "Mg1 and Mg2": "4 Si at 2.66 to 2.77 Å, 4 Mg at 3.11 to 3.22 Å and 4 Eu at 3.28 to 3.62 Å", "Mg3": "4 Si (2 at 2.71, 1 at 2.74 and 1 at 2.83 Å), 3 Mg (1 at 2.90 and 2 at 3.21 Å) and 5 Eu (2 at 3.23, 2 at 3.72 and 1 at 3.89 Å)", "Mg4": "4 Si (1 at 2.70, 2 at 2.77 and 1 at 2.78 Å), 4 Mg (2 at 3.13 and 2 at 3.21 Å) and 4 Eu (1 at 3.28, 2 at 3.54 and 1 at 3.62 Å)", "Mg5": "4 Si (1 at 2.74, 1 at 2.75 and 2 at 2.76 Å), 3 Mg (1 at 2.90 and 2 at 3.22 Å) and 5 Eu (2 at 3.32, 2 at 3.69 and 1 at 4.01 Å)", "Si1": "5 Mg at 2.69 to 2.77 Å and 4 Eu (2 at 3.18 and 2 at 3.33 Å)", "Si2 and Si5": "1 Si at 2.38 to 2.42 Å, 4 Mg at 2.66 to 2.77 Å and 4 Eu at 3.13 to 3.36 Å", "Si3": "6 Mg at 2.71 to 2.78 Å and 3 Eu (1 at 3.26 and 2 at 3.74 Å) [1 more Eu at 3.91 Å]", "Si4": "2 Si at 2.38 and 2.42 Å (114° apart), 1 Mg at 2.83 Å and 6 Eu (2 at 3.10, 2 at 3.23 and 2 at 3.30 Å)"}, "lowest_mixture_of_other_formulas": [{"formula": "EuMg2Si2", "space_group": "I4/mmm", "share_of_atoms": 0.577, "formation_energy_eV_per_atom": -0.417, "structure_is_by_analogy": true}, {"formula": "Eu3Mg4Si4", "space_group": "Immm", "share_of_atoms": 0.423, "formation_energy_eV_per_atom": -0.477, "structure_is_by_analogy": true}], "energy_above_that_mixture_meV_per_atom": -14}, "structure": {"cell": {"a": 14.242, "b": 4.446, "c": 18.106}, "sites": [["Eu", "4c", 0.0885, 0.25, 0.1539], ["Eu", "4c", 0.2913, 0.25, 0.987], ["Eu", "4c", 0.3635, 0.25, 0.1924], ["Mg", "4c", 0.0218, 0.25, 0.4396], ["Mg", "4c", 0.0534, 0.25, 0.9571], ["Mg", "4c", 0.266, 0.25, 0.7728], ["Mg", "4c", 0.3362, 0.25, 0.3722], ["Mg", "4c", 0.4635, 0.25, 0.8117], ["Si", "4c", 0.0798, 0.25, 0.8099], ["Si", "4c", 0.092, 0.25, 0.5759], ["Si", "4c", 0.1495, 0.25, 0.3274], ["Si", "4c", 0.2537, 0.25, 0.6169], ["Si", "4c", 0.3661, 0.25, 0.5197]], "relaxed_in": "r²SCAN", "before_relaxation": {"source": "a calculated one from the Materials Project", "space_group": "Pnma", "cell": {"a": 14.225, "b": 4.478, "c": 18.136}, "sites": [["Eu", "4c", 0.0876, 0.25, 0.153], ["Eu", "4c", 0.2918, 0.25, 0.9842], ["Eu", "4c", 0.3633, 0.25, 0.192], ["Mg", "4c", 0.0216, 0.25, 0.439], ["Mg", "4c", 0.0534, 0.25, 0.9568], ["Mg", "4c", 0.2672, 0.25, 0.7711], ["Mg", "4c", 0.3354, 0.25, 0.371], ["Mg", "4c", 0.4654, 0.25, 0.8106], ["Si", "4c", 0.0813, 0.25, 0.8097], ["Si", "4c", 0.092, 0.25, 0.5752], ["Si", "4c", 0.1483, 0.25, 0.3259], ["Si", "4c", 0.2537, 0.25, 0.6157], ["Si", "4c", 0.3657, 0.25, 0.5184]]}}, "notes_on_the_results": {"notes": ["The formation energy is relative to distorted bcc Eu (antiferromagnetic in r²SCAN), hcp Mg and diamond Si.", "The relaxed crystal is itself among the listed phases, one from the Materials Project, and the Materials Project or the COD lists a sample in its space group."]}, "run_times": {"relaxation_and_ground_state": ["The learned potential PET-OMat, first guess at the structure, which DFT may not use (52 atoms): 9 s on 4 vCPUs (AMD EPYC).", "r²SCAN single point, 68 runs (spin-polarised): from 19 s (52 atoms, 8 k-points) to 3.2 min (52 atoms, 108 k-points) on 16 vCPUs, summing to 1.8 h.", "r²SCAN relaxation (52 atoms, 40 k-points, spin-polarised, 5 steps): 2.2 min on 16 vCPUs (AMD EPYC).", "r²SCAN single point with band energies (52 atoms, 108 k-points, bands at 62 k-points, spin-polarised): 3.8 min on 16 vCPUs (AMD EPYC).", "Together these used 30 vCPU-hours."]}}